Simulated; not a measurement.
{"material": "amorphous SiO₂/largely crystalline HfO₂ with an oxide layer of 75% B and 25% Hg", "family": "dipole layers between amorphous silica and largely crystalline hafnia", "design": {"dopant": "Hg", "codopant": "B", "share": 75}, "added_cations_1e14_per_cm2": {"B": 5.44, "Hg": 1.81}, "method": "Learned potentials made this structure. NEP89 quenched the two films, and PET-MAD relaxed them, and then, with every mass set to 25 u, melted the middle of the stack at 5000 K, held it at 3200 K for 4.5 ps, cooled it to 1400 K in 9 ps and then to 100 K, and relaxed it. r²SCAN at 500 eV (PAW, Γ point, dipole correction) then relaxed it for up to 12 steps, towards 0.12 eV/Å. Atoms tagged 0 stayed where the potentials put them, and those tagged 2 moved as one body. The undoped stacks' and crystalline oxides' values were calculated beforehand in the DFT code, with the same PAW files. A threshold shift is the vacuum step of a blank, which is the same stack with a layer of HfO₂, less this stack's.", "check_against_measurements": "This method missed its check: for six elements, differences between mean shifts were 0.32 V off, where 0.25 was allowed and predicting no change gives 0.44. That supports a large change's direction, and not its size. The other quantities are unchecked. No measured shift was compared for B. No measured shift was compared for Hg.", "limits": "There is no silicon channel, gate metal or fixed charge, and the layer was put at the interface by hand. The potentials have no explicit long-range electrostatics. PET-MAD's energies favour large dipoles more than r²SCAN's do, so it probably exaggerates differences between layers. The slab's free faces can set its gap. The melt's height is fixed by an assumed volume for each oxide, which the added thickness mostly repeats.", "note": "This is one small glass. Its step scatters from glass to glass by 0.6 to 1.2 V, depending on the layer, so only the mean of many is a prediction. A state's shares are as the DFT code divides it among the atoms, and another division would give other shares.", "zero_of_the_shifts": "The blank only adds HfO₂ to HfO₂, which should shift nothing, yet its vacuum step lies 0.26 ± 0.05 V from that of the stack with no layer, for an unknown cause. So the zero of these shifts is unsure by about that much, and those from the blank were mostly more negative than the measured ones.", "threshold_shift_of_all_cells_V": {"mean": -0.563, "standard_error": 0.1, "cells": 96, "mean_from_the_stack_with_no_layer": -0.303}, "left_out_of_the_mean_because": "the gap was under 0.2 eV", "r2SCAN": {"vacuum_step_hafnia_less_silica_eV": -1.084, "slab_gap_eV": 0.056, "highest_filled_state_shares": {"Si": 0.01, "O": 0.26, "Hf": 0.0, "B": 0.01, "Hg": 0.71}, "lowest_empty_state_shares": {"Si": 0.0, "O": 0.68, "Hf": 0.03, "B": 0.02, "Hg": 0.26}, "threshold_shift_V": -0.289, "largest_force_left_eV_per_angstrom": 0.086, "dopants": {"B": {"effective_coordination_number": 2.97, "oxygen_bond_angstrom": 1.369, "share_of_its_oxygens_on_Si": 0.41, "share_of_its_oxygens_on_Hf": 0.41}, "Hg": {"effective_coordination_number": 8.33, "oxygen_bond_angstrom": 2.736, "share_of_its_oxygens_on_Si": 0.76, "share_of_its_oxygens_on_Hf": 0.12}}, "Si_O_Si_bridges": 42, "oxygens_on_one_Si": 12, "O_O_bonds": 0}, "structure_from_the_learned_potentials": {"cell_angstrom": [10.5, 10.5, 29.0], "elements": "Si Si Si O Si O Si O O O O Si Si Si Si O O Si O Si Si O O Si O Si O O Si O O Si O Si O Si Si O Si Si Si O O O O O O O O Si O O O O Si O O O O O O O O O O O O O O O O O O Hf Hf O O O O O O O O O Hf O O O O O O O O Hf O O O Hf O Hf O O Hf O Hf Hf Hf O O O Hf O O Hf Hf O O Hf O O Hf Hf O O O Hf Hf O O Hf Hf O Hf O O O O Hf Hf O O Hf O O O O O B O B O O B O B Hg O O O O Hg B B", "tags": "1011110001110111010111011010011010000100011100000101010010010000010101112111121121112221222121112212112211222222221122221121211112112121121212211111111111111111111", "positions_angstrom": [[3.044, 7.444, 11.469], [4.583, 10.281, 6.345], [5.511, 6.124, 11.144], [0.925, 0.364, 11.476], [5.001, 2.766, 15.916], [8.299, 3.932, 10.307], [7.96, 3.932, 8.731], [3.571, 0.845, 5.587], [2.392, 4.998, 7.849], [10.009, 1.93, 15.254], [5.889, 6.999, 9.833], [8.197, 6.769, 12.17], [2.43, 1.911, 6.104], [3.392, 2.075, 13.218], [4.993, 3.124, 10.677], [3.0, 0.826, 10.082], [4.439, 0.126, 7.948], [0.748, 2.897, 14.734], [9.932, 1.533, 7.603], [8.999, 4.358, 13.708], [10.004, 10.286, 10.957], [4.507, 7.015, 12.01], [4.771, 2.489, 9.126], [2.506, 0.023, 11.385], [4.948, 4.734, 10.56], [3.667, 1.329, 8.75], [2.935, 6.574, 10.084], [2.744, 3.464, 5.676], [8.448, 7.494, 6.902], [6.344, 1.857, 15.947], [3.3, 0.508, 12.717], [3.612, 7.319, 6.632], [0.192, 5.714, 16.432], [7.721, 10.218, 6.163], [0.664, 5.128, 5.983], [2.115, 6.365, 8.681], [6.062, 6.389, 8.371], [6.473, 2.704, 11.213], [2.249, 4.91, 6.224], [8.604, 1.15, 8.457], [9.87, 1.815, 6.0], [1.888, 2.39, 13.7], [10.448, 8.893, 10.237], [8.875, 6.89, 10.689], [9.361, 3.34, 5.662], [0.924, 1.578, 5.535], [7.606, 2.42, 8.272], [9.434, 7.773, 8.18], [8.337, 8.736, 5.861], [9.965, 7.467, 9.655], [4.711, 6.505, 7.51], [3.895, 2.803, 11.832], [7.852, 10.403, 7.776], [9.028, 10.134, 12.197], [9.651, 4.77, 6.406], [9.295, 4.494, 7.978], [0.625, 6.393, 9.328], [6.132, 10.405, 5.818], [3.072, 6.178, 5.576], [0.077, 4.086, 13.903], [4.128, 8.732, 6.046], [7.008, 7.414, 7.596], [8.808, 6.131, 6.071], [6.715, 4.896, 8.36], [2.352, 7.602, 7.642], [3.962, 2.188, 17.058], [8.712, 0.802, 5.42], [2.911, 8.998, 11.066], [2.51, 1.845, 7.731], [9.174, 0.758, 9.918], [9.06, 5.868, 13.151], [3.658, 9.936, 17.959], [8.684, 1.627, 23.507], [3.552, 6.964, 19.464], [8.169, 2.476, 16.295], [3.473, 8.044, 14.643], [6.961, 6.701, 17.755], [8.654, 3.378, 21.552], [7.443, 5.187, 19.724], [8.299, 3.372, 12.594], [0.999, 8.613, 23.58], [1.746, 8.448, 16.706], [4.744, 5.373, 19.792], [1.71, 6.397, 18.765], [4.808, 5.116, 22.036], [8.687, 8.62, 23.516], [8.651, 10.367, 21.56], [9.017, 0.705, 17.35], [5.928, 3.369, 21.74], [3.438, 1.62, 23.518], [8.657, 6.878, 21.551], [2.081, 1.86, 18.46], [0.684, 6.872, 21.751], [8.645, 3.492, 19.435], [9.871, 3.171, 17.755], [9.141, 7.331, 15.526], [3.44, 8.611, 23.507], [7.398, 6.869, 23.133], [9.743, 1.722, 19.994], [10.064, 5.124, 22.038], [7.33, 3.532, 17.861], [4.264, 6.922, 17.567], [7.392, 3.373, 23.133], [3.405, 6.849, 21.558], [2.707, 0.148, 19.528], [0.782, 8.224, 18.551], [10.064, 8.619, 22.049], [3.398, 10.372, 21.562], [3.399, 3.36, 21.553], [3.438, 5.107, 23.513], [10.064, 1.621, 22.045], [0.997, 1.622, 23.575], [0.994, 5.121, 23.57], [7.395, 10.371, 23.141], [8.157, 7.076, 19.34], [7.16, 1.032, 19.248], [0.676, 3.371, 21.754], [2.149, 10.367, 23.15], [6.248, 8.617, 23.564], [0.677, 10.368, 21.767], [8.86, 0.015, 19.319], [3.997, 8.524, 16.525], [6.243, 5.12, 23.562], [2.22, 8.648, 19.851], [8.684, 5.128, 23.503], [0.461, 1.337, 17.124], [5.713, 10.173, 18.853], [6.831, 5.896, 12.009], [2.83, 4.062, 18.143], [2.147, 6.863, 23.143], [0.89, 4.63, 17.923], [9.786, 8.556, 19.939], [4.807, 1.621, 22.042], [4.825, 8.593, 19.939], [6.245, 1.626, 23.566], [9.582, 7.191, 17.863], [7.391, 8.968, 19.227], [4.816, 8.615, 22.04], [5.941, 5.096, 18.087], [5.923, 10.37, 21.756], [1.347, 0.101, 15.833], [2.148, 3.367, 23.141], [5.93, 6.865, 21.742], [4.502, 1.086, 19.825], [8.085, 10.017, 14.35], [2.095, 7.257, 12.764], [0.649, 10.302, 18.569], [8.341, 9.453, 13.185], [4.376, 2.485, 14.42], [7.686, 3.347, 11.398], [1.403, 3.157, 16.213], [5.793, 9.398, 16.868], [3.01, 2.756, 17.854], [10.115, 4.878, 19.692], [2.289, 7.96, 13.947], [7.555, 8.62, 15.984], [5.259, 4.303, 16.345], [1.222, 8.697, 14.396], [7.853, 8.188, 12.826], [8.227, 4.053, 15.089], [6.151, 9.952, 10.744], [1.375, 9.286, 15.628], [9.762, 6.704, 16.505]]}, "structure_after_r2SCAN": {"cell_angstrom": [10.5, 10.5, 29.0], "elements": "Si Si Si O Si O Si O O O O Si Si Si Si O O Si O Si Si O O Si O Si O O Si O O Si O Si O Si Si O Si Si Si O O O O O O O O Si O O O O Si O O O O O O O O O O O O O O O O O O Hf Hf O O O O O O O O O Hf O O O O O O O O Hf O O O Hf O Hf O O Hf O Hf Hf Hf O O O Hf O O Hf Hf O O Hf O O Hf Hf O O O Hf Hf O O Hf Hf O Hf O O O O Hf Hf O O Hf O O O O O B O B O O B O B Hg O O O O Hg B B", "tags": "1011110001110111010111011010011010000100011100000101010010010000010101112111121121112221222121112212112211222222221122221121211112112121121212211111111111111111111", "positions_angstrom": [[3.029, 7.326, 11.385], [4.583, 10.281, 6.345], [5.505, 6.08, 11.152], [0.877, 0.296, 11.454], [5.178, 2.503, 15.708], [8.306, 3.897, 10.308], [7.96, 3.932, 8.731], [3.571, 0.845, 5.587], [2.392, 4.998, 7.849], [10.158, 1.73, 15.049], [5.905, 6.953, 9.854], [8.238, 6.56, 12.052], [2.43, 1.911, 6.104], [3.477, 1.853, 13.085], [5.035, 3.071, 10.655], [2.961, 0.739, 10.033], [4.439, 0.126, 7.948], [0.874, 2.724, 14.549], [9.932, 1.533, 7.603], [9.121, 4.143, 13.561], [9.908, 10.265, 11.026], [4.497, 7.0, 11.987], [4.771, 2.489, 9.126], [2.444, -0.098, 11.298], [4.955, 4.674, 10.617], [3.667, 1.329, 8.75], [3.022, 6.461, 10.02], [2.744, 3.464, 5.676], [8.448, 7.494, 6.902], [6.529, 1.608, 15.707], [3.33, 0.294, 12.605], [3.612, 7.319, 6.632], [0.405, 5.492, 16.151], [7.721, 10.218, 6.163], [0.664, 5.128, 5.983], [2.115, 6.365, 8.681], [6.062, 6.389, 8.371], [6.502, 2.616, 11.179], [2.249, 4.91, 6.224], [8.604, 1.15, 8.457], [9.87, 1.815, 6.0], [1.989, 2.215, 13.526], [10.238, 8.824, 10.375], [8.792, 6.697, 10.542], [9.361, 3.34, 5.662], [0.924, 1.578, 5.535], [7.606, 2.42, 8.272], [9.434, 7.773, 8.18], [8.337, 8.736, 5.861], [9.915, 7.425, 9.649], [4.711, 6.505, 7.51], [3.936, 2.645, 11.749], [7.852, 10.403, 7.776], [9.013, 10.128, 12.383], [9.651, 4.77, 6.406], [9.295, 4.494, 7.978], [0.66, 6.444, 9.386], [6.132, 10.405, 5.818], [3.072, 6.178, 5.576], [0.205, 3.911, 13.722], [4.128, 8.732, 6.046], [7.008, 7.414, 7.596], [8.808, 6.131, 6.071], [6.715, 4.896, 8.36], [2.352, 7.602, 7.642], [4.189, 1.961, 16.895], [8.712, 0.802, 5.42], [2.752, 8.858, 10.979], [2.51, 1.845, 7.731], [9.103, 0.739, 9.968], [9.154, 5.625, 12.939], [3.922, 9.698, 17.642], [8.907, 1.386, 23.214], [3.77, 6.716, 19.192], [8.335, 2.25, 16.111], [3.462, 7.838, 14.395], [7.277, 6.524, 17.291], [8.876, 3.137, 21.26], [7.636, 5.073, 19.319], [8.393, 3.111, 12.52], [1.222, 8.372, 23.287], [1.923, 8.259, 16.469], [4.979, 5.131, 19.455], [1.927, 6.167, 18.466], [5.031, 4.875, 21.744], [8.91, 8.379, 23.223], [8.874, 10.126, 21.268], [9.212, 0.488, 17.102], [6.151, 3.128, 21.447], [3.661, 1.379, 23.226], [8.879, 6.637, 21.258], [2.283, 1.612, 18.239], [0.906, 6.631, 21.458], [8.83, 3.289, 19.171], [10.024, 2.979, 17.509], [9.199, 6.9, 15.236], [3.662, 8.37, 23.214], [7.62, 6.628, 22.84], [9.938, 1.507, 19.681], [10.287, 4.883, 21.745], [7.436, 3.279, 17.661], [4.499, 6.672, 17.261], [7.615, 3.132, 22.84], [3.627, 6.608, 21.266], [2.945, -0.097, 19.259], [1.012, 8.003, 18.302], [10.287, 8.378, 21.757], [3.621, 10.132, 21.269], [3.622, 3.119, 21.26], [3.66, 4.866, 23.22], [10.287, 1.38, 21.752], [1.22, 1.381, 23.282], [1.217, 4.881, 23.278], [7.618, 10.13, 22.848], [8.446, 6.886, 19.109], [7.362, 0.755, 18.939], [0.899, 3.13, 21.461], [2.371, 10.126, 22.857], [6.471, 8.376, 23.272], [0.9, 10.128, 21.474], [9.074, -0.213, 19.065], [4.116, 8.26, 16.224], [6.466, 4.879, 23.269], [2.47, 8.41, 19.55], [8.907, 4.887, 23.211], [0.644, 1.12, 16.916], [5.925, 9.917, 18.561], [6.803, 5.816, 12.049], [3.019, 3.82, 17.951], [2.37, 6.622, 22.851], [1.103, 4.404, 17.684], [10.003, 8.298, 19.658], [5.03, 1.38, 21.75], [5.054, 8.337, 19.63], [6.468, 1.385, 23.273], [9.796, 7.035, 17.525], [7.614, 8.693, 18.88], [5.038, 8.374, 21.747], [6.113, 4.909, 17.751], [6.146, 10.129, 21.463], [1.552, -0.076, 15.601], [2.371, 3.126, 22.849], [6.152, 6.625, 21.449], [4.734, 0.814, 19.51], [8.266, 9.512, 14.551], [2.024, 7.0, 12.612], [0.835, 10.058, 18.31], [8.469, 9.194, 13.226], [4.495, 2.187, 14.268], [7.731, 3.209, 11.346], [1.563, 2.967, 16.015], [6.013, 9.053, 16.477], [3.221, 2.517, 17.674], [10.281, 4.715, 19.415], [2.244, 7.729, 13.76], [7.647, 8.018, 15.844], [5.427, 4.062, 16.071], [1.198, 8.49, 14.23], [8.037, 7.988, 12.758], [8.387, 3.882, 14.97], [6.089, 9.931, 10.797], [1.508, 9.111, 15.415], [9.956, 6.426, 16.26]]}, "run_times": ["melt and quench of 2 cells with the learned potential PET-MAD, 64 runs (163 atoms): 2,008 to 6,392 s each on 4 vCPUs (AMD EPYC, Intel Xeon).", "r²SCAN relaxation, 120 runs (163 atoms): 135 to 1,587 s each on 16 vCPUs (AMD EPYC, Intel Xeon).", "HSE06 single point, 3 runs (163 atoms): 745 to 1,022 s each on 16 vCPUs (Intel Xeon)."]}